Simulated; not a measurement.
{"film": "amorphous Al₂SiO₅", "guest": "Cu", "method": "Plane-wave PAW DFT in our DFT code, at Γ, in fixed periodic cells with one added atom of the guest. Many starts were proposed by a learned potential, and r²SCAN found every structure here, with a cutoff of 330 eV, coarse grids and a held total spin. Energies are single points at those structures, with a free spin and the program's search for lower electronic states, in r²SCAN, r²SCAN+rVV10 and PBEsol at 570 eV, and in HSE06 and DD-PBE0 at 510 eV. (The cutoffs are smooth, and the program's warnings quote their upper ends, 10% higher.) Another method may prefer another site, spin or path than r²SCAN's. DD-PBE0 is PBE0 with 1/ε∞ of exact exchange, here 0.39. A full shell with a wide gap was tested for a magnetic state only in r²SCAN. There is no spin–orbit coupling, and no thermal or zero-point term. A cell's highest filled and lowest empty Kohn–Sham levels are given where they lie at the guest, shifted for its images, which can put them outside the gap.", "cells": "The film is modelled by 6 periodic cells, with no surface, which were chosen from 8 for a low energy, a wide gap and few dangling bonds. First the learned potential PET-MAD-S 1.6 quenched them from the melt at a median rate of about 70 K/ps, with springs to keep hot anions from pairing. r²SCAN, in an earlier build of our DFT code, then aged each by keeping whichever of over 100 local disturbances lowered it, and r²SCAN+rVV10 relaxed it to zero stress. This record uses 2 of them.", "check_against_measurements": "We found no measured energy of solution or charge level to check these against. Ten ions' bonds in silica, two silicate glasses and As₂Se₃ were a mean of 3.7% from those in X-ray absorption, and mostly too long, which missed our mark of 3%. The measured ions have compensating charges nearby, which these lack, and six are in a glass of another composition.", "known_errors": "Cells scatter by a median 0.14 eV, and in 10 trials another seed's first search moved the stablest energy by a mean of 0.15 eV (each about 6% of a typical one), and at worst by 0.65 eV. In cells four times as large, 9 energies at charge +1 moved by a mean of 0.02 eV (about 1%), 16 at +2 by 0.10 eV (2%), and 10 at higher charges by 0.25 eV (5%), and at worst by 0.53 eV. About a tenth of charged sites have a potential that is centred away from the guest, and can be further off. VASP's r²SCAN, at the same structures, differed from 21 energies of solution by a mean of 0.04 eV (1.5%). A search twice as hard found a site over 0.1 eV lower for 16 of 81 charges, and ended that much higher for 3. Real films have rarer and deeper sites, and other defects, than a few small cells do, and their density may differ.", "film_alone": {"atoms_in_a_cell": {"Al": 28, "O": 70, "Si": 14}, "density_g_per_cm3": 2.85, "r²SCAN_permittivity_at_Γ_as_a_median_of_three_cells": {"static": 6.53, "optical": 2.55}, "gap_at_Γ_eV": {"r²SCAN": 4.64, "r²SCAN+rVV10": 4.55, "PBEsol": 3.92, "HSE06": 5.75, "DD-PBE0": 7.94}}, "definitions": "An energy of solution is that of moving one atom from its own crystal (fcc Cu, relaxed in each semilocal method on a dense mesh), or from the vacuum, to the lowest site found in a cell. Any electrons go to or from the middle of that method's gap. A real contact sets another Fermi level, and each eV higher adds the charge × 1 eV, so a negative energy needn't mean that the metal dissolves. A charge is the whole cell's, and needn't be the guest's oxidation state. Its images are corrected by Kumagai and Oba's scheme. Charges from −1 to +2 were tried. A learned potential relaxed over 100 starts in a cell, in its voids and its bonds, and at each charge r²SCAN relaxed the lowest few and some others. In cell 1 r²SCAN also started from low sites found there for Ga, Mo and Ni. In cell 2 r²SCAN also started from low sites found there for Ni, Ir and Al. The guest replaces no atom, so a slow reaction with the film could end lower. A charge has values only if r²SCAN leaves no loose electron, hole or spin in the film in at least half of the cells, though the film's own bonds may take up or give a pair of electrons. A level under 0 or over the gap lies in a band. Two of the film's atoms count as bonded up to 0.33 Å over their covalent radii's sum, unless both are Si, Ge, B or P and they share two or more N, O or C neighbours. A bond is listed as broken or made only if their distance also changes by over 0.5 Å, and a metal's contacts with metals, Si or Ge aren't listed.", "stablest_charge_at_mid-gap": {"r²SCAN": "+1", "r²SCAN+rVV10": "+1", "PBEsol": "+1", "HSE06": "+1", "DD-PBE0": "+1"}, "its_mean_energy_of_solution_eV": {"from_its_crystal": {"r²SCAN": 1.11, "r²SCAN+rVV10": 1.0, "PBEsol": 1.12}, "from_the_free_atom": {"r²SCAN": -2.79, "r²SCAN+rVV10": -3.13, "PBEsol": -2.96, "HSE06": -2.47, "DD-PBE0": -2.73}}, "references'_moments_μB": {"the_free_atom": 1.0}, "mean_charge_levels_over_the_valence_edge_eV": {"r²SCAN": {"+2/+1": 0.82, "+1/−1": 3.25}, "r²SCAN+rVV10": {"+2/+1": 0.83, "+1/−1": 3.24}, "PBEsol": {"+2/+1": 0.44, "+1/−1": 3.01}, "HSE06": {"+2/+1": 1.67, "+1/−1": 4.13}, "DD-PBE0": {"+2/+1": 3.17, "+1/−1": 5.46}}, "methods_agree_on": {"the_stablest_charge": true, "the_sign_from_its_crystal": true, "the_sign_from_the_free_atom": true}, "by_charge": {"−1": {"mean_from_its_crystal_eV": {"r²SCAN": 2.97, "r²SCAN+rVV10": 2.93, "PBEsol": 3.22}, "mean_from_the_free_atom_eV": {"r²SCAN": -0.93, "r²SCAN+rVV10": -1.21, "PBEsol": -0.85, "HSE06": 0.04, "DD-PBE0": 0.25}, "r²SCAN_lowest_sites": {"cell 1": {"from_its_crystal_eV": 2.72, "charge_correction_in_that_eV": 0.19, "film's_bonds_changed": {"broken": {"Al–O": 13, "Si–O": 1}, "made": {"Al–O": 11}}, "neighbours_Å": "O 2.04, O 2.08, O 2.22, O 2.49", "guest's_Bader_charge_e": 0.75, "cell's_moment_μB": 0, "highest_filled_level": {"over_the_film's_valence_edge_eV": 2.68, "share_on_the_guest": 0.86}, "atoms_within_3.6_Å_of_the_guest_xyz": "O 0.80 -1.21 -1.44; O -1.60 0.63 1.16; O 0.86 -0.32 2.02; O -1.37 0.04 -2.08; Al -2.37 -1.01 1.13; Si -0.15 -0.77 -2.72; O -0.07 2.87 -0.47; O -1.09 -2.01 2.09; O -2.65 -1.94 -0.28; Si 1.77 0.90 2.65; O 2.90 1.22 -1.13; Si 0.11 -1.33 3.07; O 2.88 1.11 1.54; Al 1.94 -2.54 -1.39; Si -2.34 1.82 2.04"}, "cell 2": {"from_its_crystal_eV": 3.22, "charge_correction_in_that_eV": 0.21, "film's_bonds_changed": {"broken": {"Al–O": 1, "Si–O": 1}}, "neighbours_Å": "O 2.09, Si 2.20, O 2.34, Al 3.08", "guest's_Bader_charge_e": 0.09, "cell's_moment_μB": 0, "highest_filled_level": {"over_the_film's_valence_edge_eV": 2.26, "share_on_the_guest": 0.55}, "atoms_within_3.6_Å_of_the_guest_xyz": "O -0.65 0.20 1.97; Si 1.40 -1.27 -1.11; O 1.37 1.89 -0.10; Al -1.49 -1.33 1.71; O -2.33 -1.41 0.18; O 2.41 -1.71 0.21; O 2.23 -0.19 -1.98; Al 2.09 1.47 -1.66; O -0.14 -2.47 1.83; Al 1.60 -1.95 1.77; Si 0.47 0.58 3.08; O -0.83 2.87 1.19; O 1.78 -0.39 2.70; Si 0.52 3.21 0.36; O -2.95 1.28 1.35; O 1.26 -2.67 -2.01"}}}, "0": {"mean_from_its_crystal_eV": {"r²SCAN": 2.75, "r²SCAN+rVV10": 2.67, "PBEsol": 2.75}, "mean_from_the_free_atom_eV": {"r²SCAN": -1.15, "r²SCAN+rVV10": -1.46, "PBEsol": -1.32, "HSE06": -0.44, "DD-PBE0": -0.35}, "r²SCAN_lowest_sites": {"cell 1": {"from_its_crystal_eV": 2.91, "film's_bonds_changed": {"made": {"Al–O": 1}}, "neighbours_Å": "O 1.95, O 2.08, Al 2.49", "guest's_Bader_charge_e": 0.19, "cell's_moment_μB": 1.0, "guest's_Hirshfeld_moment_μB": 0.38, "highest_filled_level": {"over_the_film's_valence_edge_eV": 3.26, "share_on_the_guest": 0.43}, "atoms_within_3.6_Å_of_the_guest_xyz": "O 0.70 -0.47 -1.76; O 0.37 0.36 2.01; Al -2.35 -0.17 0.80; O -1.98 1.51 1.14; Al 1.64 -1.92 -1.50; O -1.70 -1.27 2.19; Si -0.24 -0.23 -3.09; O -1.56 0.56 -2.65; Si -0.52 -0.53 3.08; O -3.16 -0.85 -0.69; Si 1.33 1.59 2.64; O 2.53 -2.27 0.03; O 2.42 1.86 1.50; O 0.34 -2.95 1.71; O 0.57 -3.26 -1.15; O 2.54 2.22 -1.04"}, "cell 2": {"from_its_crystal_eV": 2.59, "film's_bonds_changed": "none", "neighbours_Å": "O 1.95, Al 2.83", "guest's_Bader_charge_e": 0.09, "cell's_moment_μB": 1.0, "guest's_Hirshfeld_moment_μB": 0.41, "highest_filled_level": {"over_the_film's_valence_edge_eV": 2.61, "share_on_the_guest": 0.47}, "lowest_empty_level": {"over_the_film's_valence_edge_eV": 3.8, "share_on_the_guest": 0.39}, "atoms_within_3.6_Å_of_the_guest_xyz": "O -1.36 -1.37 0.25; Al -2.51 -0.09 0.61; O 1.43 0.95 2.09; Al -0.07 2.79 -0.49; O 1.01 -2.05 -1.79; O 0.31 0.18 -2.92; Al -0.07 1.74 2.43; O 1.64 2.64 -0.26; O -2.68 1.63 0.71; O 0.52 -3.16 0.57; O 2.68 -1.25 1.40; Si 1.53 -0.89 -2.76; O -0.71 2.45 -2.08; Al 1.31 -2.38 1.90; O -0.57 3.02 1.26; Si -0.99 1.16 -2.98; O 2.76 -0.29 -1.93; O -2.32 0.41 -2.54; Al -1.66 -3.09 0.11; O -1.43 0.81 3.16; O 0.08 -2.00 2.97"}}}, "+1": {"mean_from_its_crystal_eV": {"r²SCAN": 1.11, "r²SCAN+rVV10": 1.0, "PBEsol": 1.12}, "mean_from_the_free_atom_eV": {"r²SCAN": -2.79, "r²SCAN+rVV10": -3.13, "PBEsol": -2.96, "HSE06": -2.47, "DD-PBE0": -2.73}, "r²SCAN_lowest_sites": {"cell 1": {"from_its_crystal_eV": 1.13, "charge_correction_in_that_eV": 0.2, "film's_bonds_changed": {"broken": {"Al–O": 3}, "made": {"Al–O": 2, "Si–O": 1}}, "neighbours_Å": "O 1.95, O 2.07, O 2.38", "guest's_Bader_charge_e": 0.76, "cell's_moment_μB": 0, "highest_filled_level": {"over_the_film's_valence_edge_eV": 1.74, "share_on_the_guest": 0.84}, "atoms_within_3.6_Å_of_the_guest_xyz": "O 0.67 -1.49 1.06; O -0.17 1.70 -1.16; O 2.12 0.40 -1.01; O -0.57 -1.04 -2.34; O -1.35 1.93 1.17; Si 1.41 1.64 -1.69; Al 0.85 -1.07 2.82; O -2.07 -2.34 0.31; Si -2.38 0.99 1.88; Si 2.08 -2.34 0.95; O -2.09 -0.53 2.50; O 1.13 2.44 2.11; Si 0.40 -2.37 -2.50; Al -1.11 3.31 0.12; O -0.06 -3.29 -1.22; O 0.03 0.44 3.50; O -3.42 0.33 0.79; O 3.29 -1.32 0.56"}, "cell 2": {"from_its_crystal_eV": 1.1, "charge_correction_in_that_eV": 0.26, "film's_bonds_changed": "none", "neighbours_Å": "O 1.86, O 1.87, O 2.21, O 2.51", "guest's_Bader_charge_e": 0.7, "cell's_moment_μB": 0, "highest_filled_level": {"over_the_film's_valence_edge_eV": 1.23, "share_on_the_guest": 0.78}, "atoms_within_3.6_Å_of_the_guest_xyz": "O -1.73 0.67 -0.06; O 1.65 -0.89 0.11; O 0.02 -0.98 -1.98; O 0.72 2.40 -0.06; Al 1.01 -2.45 0.67; Si -2.25 1.15 1.43; Al 1.57 -0.39 -2.58; Al -2.11 1.60 -1.52; Al 0.43 2.53 1.71; O -1.14 2.07 2.10; Si 3.15 -0.45 0.57; O -0.38 -3.22 0.02; O 0.92 -2.05 2.38; O -2.34 -0.14 2.36; O 2.38 1.09 -2.10; Al 2.51 2.28 -0.71; O -1.17 1.41 -2.95; O 3.31 1.17 0.42; Si -0.84 -2.12 -2.71"}}}, "+2": {"mean_from_its_crystal_eV": {"r²SCAN": 2.61, "r²SCAN+rVV10": 2.45, "PBEsol": 2.64}, "mean_from_the_free_atom_eV": {"r²SCAN": -1.29, "r²SCAN+rVV10": -1.69, "PBEsol": -1.44, "HSE06": -1.26, "DD-PBE0": -1.93}, "r²SCAN_lowest_sites": {"cell 1": {"from_its_crystal_eV": 2.55, "charge_correction_in_that_eV": 0.89, "film's_bonds_changed": {"broken": {"Al–O": 2}, "made": {"Al–O": 3, "Si–O": 1}}, "neighbours_Å": "O 1.85, O 1.95, O 1.96", "guest's_Bader_charge_e": 1.19, "cell's_moment_μB": 1.0, "guest's_Hirshfeld_moment_μB": 0.67, "lowest_empty_level": {"over_the_film's_valence_edge_eV": 0.14, "share_on_the_guest": 0.66}, "atoms_within_3.6_Å_of_the_guest_xyz": "O 1.33 -0.68 1.09; O -0.38 1.42 -1.28; O -0.83 1.33 1.18; Al -0.10 2.65 0.11; O 0.18 -2.57 -0.64; O 1.72 2.10 0.45; Al 2.55 0.72 1.39; Si -1.06 1.00 -2.71; Al 1.35 -2.66 0.93; O -0.21 -2.34 2.14; O -0.11 -0.28 -3.23; Si -0.86 1.33 2.87; Al 1.06 -1.07 3.07; O -0.14 0.11 3.49; O -2.38 0.05 -2.58"}, "cell 2": {"from_its_crystal_eV": 2.66, "charge_correction_in_that_eV": 1.0, "film's_bonds_changed": "none", "neighbours_Å": "O 1.84, O 1.89, O 1.97, O 2.22", "guest's_Bader_charge_e": 1.23, "cell's_moment_μB": 1.0, "guest's_Hirshfeld_moment_μB": 0.69, "lowest_empty_level": {"over_the_film's_valence_edge_eV": -0.05, "share_on_the_guest": 0.67}, "atoms_within_3.6_Å_of_the_guest_xyz": "O -1.77 0.52 0.06; O 1.53 -1.02 0.43; O -0.01 -1.07 -1.65; O 0.67 2.11 0.21; O -0.81 1.26 2.33; Si -2.20 0.91 1.62; Al 1.56 -0.57 -2.37; Al 0.96 -2.65 0.96; Al -2.24 1.52 -1.33; Al 0.49 2.27 2.02; O 2.32 0.90 -1.82; O -1.23 1.28 -2.71; Si 3.08 -0.63 0.85; Al 2.49 2.09 -0.45; Si -0.92 -2.23 -2.40; O -0.43 -3.39 0.30; O 3.24 0.98 0.70"}}}}, "run_times": ["the guest's starting places, by geometry alone, 2 runs: 9 s each on 4 vCPUs (AMD EPYC).", "relaxations with a learned potential, and not DFT, 16 runs (113 atoms): 7 to 26 s each on one shared H100.", "relaxations at each charge, in r²SCAN at the searches' cutoff, in our DFT code (113 atoms): 834 s on 16 vCPUs (AMD EPYC).", "relaxations at each charge, in r²SCAN at the searches' cutoff, in our DFT code, 9 runs (113 atoms): 130 to 583 s each on 4 vCPUs (AMD EPYC 9755).", "relaxations of the film with the guest taken out, in r²SCAN at the searches' cutoff, in our DFT code, 5 runs (112 atoms): 98 to 917 s each on 4 vCPUs (AMD EPYC 9755, Intel Xeon).", "single points in r²SCAN, with the search for lower states, in our DFT code (112 atoms): 48 s on 8 vCPUs (AMD EPYC 9755).", "single points in r²SCAN, then r²SCAN+rVV10, then PBEsol, with the search for lower states, in our DFT code, 10 runs (112 to 113 atoms): 40 to 270 s each on 8 vCPUs (AMD EPYC, AMD EPYC 9755, Intel Xeon).", "single points in HSE06, then DD-PBE0, with the search for lower states, in our DFT code, 2 runs (112 atoms): 13 to 15 s each on one H200.", "single points in HSE06, then DD-PBE0, with the search for lower states, in our DFT code, 8 runs (113 atoms): 18 to 28 s each on one H100.", "relaxations at each charge, in r²SCAN at the searches' cutoff, in our DFT code (113 atoms): 82 s on one H200.", "the free atom in r²SCAN, in our DFT code (1 atoms): 21 s on 8 vCPUs (AMD EPYC).", "the free atom in r²SCAN+rVV10, in our DFT code (1 atoms): 31 s on 8 vCPUs (AMD EPYC).", "the free atom in PBEsol, in our DFT code (1 atoms): 10 s on 8 vCPUs (AMD EPYC).", "the free atom in HSE06, in our DFT code (1 atoms): 35 s on 8 vCPUs (AMD EPYC).", "the free atom in DD-PBE0, in our DFT code (1 atoms): 66 s on 8 vCPUs (AMD EPYC).", "the guest's own crystal, relaxed in r²SCAN, in our DFT code (1 atoms): 8 s on 8 vCPUs (AMD EPYC).", "the guest's own crystal, relaxed in r²SCAN+rVV10, in our DFT code (1 atoms): 10 s on 8 vCPUs (AMD EPYC).", "the guest's own crystal, relaxed in PBEsol, in our DFT code (1 atoms): 7 s on 8 vCPUs (AMD EPYC)."]}